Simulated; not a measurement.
{"formula": "La2NiGaO6", "space_group": "C2/m", "property": "refractive index and optical absorption", "method": {"name": "r²SCAN+U by independent particles, moved to HSE06's gap, without excitons, local fields, phonons or spin–orbit coupling", "program": "dft", "known_error": "We have no test on magnets, and in our tests on 54 other crystals with direct gaps over 1.2 eV, it missed the refractive index measured below the gap by 3% on average."}, "notes": ["HSE06 can hold up moments and open a false gap in a compound that is really a metal, as many with one d electron or a mixed valence are.", "The onsets share the error of HSE06's gap. In our tests on 44 magnetic insulators of 3d metals, HSE06 missed the measured gap, mostly an edge of absorption, by 0.7 eV on average, and was usually too wide.", "Coordinates of k are in the reciprocal axes of the conventional cell.", "The remaining notes are on the crystal's structure and ground state.", "In our tests on oxides, the gap in r²SCAN with a U missed measured ones by 0.5 eV on average, and was about as often too wide as too narrow.", "r²SCAN+U can choose the wrong magnetic order, or give one to a crystal that really has none."], "caution": "Some of these results are doubtful; see the notes after them.", "structure": {"cell": {"a": 9.489, "b": 5.401, "c": 5.479, "beta": 123.76}, "sites": [["La", "4i", 0.253, 0, 0.7591], ["Ni", "2a", 0, 0, 0], ["Ga", "2d", 0, 0.5, 0.5], ["O", "4i", 0.2606, 0, 0.3297], ["O", "8j", 0.0393, 0.246, 0.796]], "relaxed_in": "r²SCAN+U (U = 2.4 eV on Ni)", "starting_structure": "a calculated one from the Alexandria database"}, "values": {"refractive_index_at_long_wavelengths": 2.42, "electronic_permittivity": 5.85, "refractive_index_at_589_nm": 3.02, "refractive_index_at_589_nm_by_polarisation": {"at 61° from c": 2.84, "along b": 2.89, "at 27° from a": 3.32}, "birefringence_at_long_wavelengths": 0.306, "birefringence_at_589_nm": 0.476, "abbe_number": null, "onset_of_direct_absorption_at_1_per_μm_eV": 2.14, "onset_above_band_gap_eV": 0.59, "onset_of_direct_absorption_at_10_per_μm_eV": 2.21, "direct_absorption_at_589_nm_per_μm": 0, "efficiency_of_an_ideal_solar_cell_0.5_μm_thick_by_direct_absorption_percent": 13.2}, "ground_state": {"method": "r²SCAN+U", "program": "dft", "energy_above_hull_meV_per_atom": 27, "magnetic_order": "ferromagnetic"}, "notes_on_the_results": {"notes": ["Every transition is moved up by 1.35 eV, which makes the least direct gap 2.14 eV, as in HSE06. The band gap in HSE06 is 1.55 eV, and without phonons nothing is absorbed between the two.", "The transition across r²SCAN+U's least direct gap, at a point near k = (0, 0.39, 0), is weak: its Kane energy 2|p|²/m is 0.35 eV, as a mean over polarisations. The first transition at that point whose mean Kane energy is 1 eV or more lies 2.86 eV higher. But absorption is strong just above that gap, so the transition across the least direct gap doesn't describe the edge.", "The polarisations' onsets lie close together: their spread, from where one reaches 1 per μm to where all do, is 0.07 eV.", "Up to 9 eV, the mean ε₂, smoothed, has peaks of 4.7 at 2.4 eV, 5.3 at 3.3 eV, 3.0 at 5.3 eV and 4.5 at 7.5 eV.", "The mean index doesn't rise from 656 nm to 486, where it is 2.72 and 2.34, so it has no Abbe number.", "Sunlight (AM1.5G) offers 27.2 mA/cm² above the band gap of 1.55 eV, of which a film 500 nm thick on a mirror, with no reflection at its front, absorbs 11.6 by direct transitions. With only the radiative loss of a perfect absorber with that gap, a film's efficiency would be 13.2%. With so indirect a gap a real film also absorbs with a phonon's help, as silicon does, and could be far more efficient. That is as uncertain as the absorption near the edge.", "The shift exceeds the gap that it corrects, so the strength of the absorption near the edge is uncertain. Where that absorption is strong, the index is uncertain too, even at long wavelengths. In a magnet one shift for all transitions is crude, and those within an ion's own shell, which colour many such crystals, are missing. r²SCAN+U misplaces the f levels of La, so the transitions from or to them are unreliable.", "The remaining notes are on the crystal's structure and ground state.", "The gap depends on the magnetic order: on the k-points of the final runs in r²SCAN+U, an order with opposed spins at +10.0 meV per Ni has a gap about 0.4 eV wider than the given order's."]}, "run_times": {"this_property": ["HSE06 single point with band energies (10 atoms, 4×4×4 k-mesh, bands at 4 k-points, spin-polarised): 40 s on 16 vCPUs (AMD EPYC).", "r²SCAN+U single point with independent-particle optics, 2 runs (10 atoms, 384 k-points, spin-polarised): 46 s (1 k-point for the optics, 43 empty bands) and 6.1 min (57 empty bands) on 16 vCPUs (AMD EPYC).", "Together these used 2.0 vCPU-hours."]}}